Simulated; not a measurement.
{"formula": "Pt6Si5", "space_group": "P2_1/m", "property": "lattice thermal conductivity", "of": {"temperature_K": 600}, "method": {"name": "the phonons' Boltzmann equation with three-phonon, four-phonon and isotope scattering but none by electrons, and wave-like tunnelling between branches, on forces from r²SCAN", "program": "The DFT code, phono3py 4.13 and FourPhonon 1.3, with our own scripts for the force constants", "known_error": "In our test on six metals, against the lattice's part in published calculations that have the electrons' scattering, three came within 15% and three were about 2 to 4 times too high, and four carbides and nitrides that we checked for their high values were 4 to 9 times too high."}, "notes": ["The conductivity is a mean over directions, for the perfect lattice as it is at 0 K, whether or not that survives to this temperature.", "The force constants were fitted to the forces in 70 randomly displaced supercells, without the long-range forces of Born charges, which need a gap.", "In r²SCAN the crystal has no gap, or one of under 0.1 eV. Heat that electrons carry, which is most of a good metal's, is left out, and so is their scattering of phonons. In our test, InAs, InSb and black phosphorus, whose calculated gaps are under 0.1 eV, came within 13% of their measured conductivities. Cu, TiC and θ-TaN came within 15% of the lattice's part in published calculations that have that scattering, but W was 4 times as high. Al was about 2 to 3.5 times as high as published even without it. TiN, HfN, TaC and NbC, which were checked for their high values, were 4 to 9 times as high as published lattice parts.", "The strongest bonds set the cubic forces' share, which says little of a loosely held atom.", "The carriers' medians are weighted by the heat that each mode carries, and that of the free path needn't be the product of the other two. These medians follow whichever modes still carry the heat, so more scattering can raise them.", "Branches are counted from the lowest at each wavevector.", "The phonons' mesh has 273 wavevectors, and a listed mode's share of the heat is that of all its equivalent wavevectors together. The modes nearest Γ also stand for the longer waves that the mesh misses, so their shares, and those of the lowest frequencies, depend on the mesh. The four-phonon rates are sampled at random, so the lifetime and share of a mode that is scattered mostly that way can be far off.", "Tunnelling between branches is in the conductivity, and is left out of the shares of the heat and of the medians.", "The grains' walls are taken to scatter every phonon. The values by axis within one grain have the bulk crystal's tunnelling.", "An element's sites are numbered in the order in which the structure lists them.", "The heat capacity and the diffusivity too are the vibrations' alone.", "The supercells' electrons are smeared by 0.2 eV, which weakens any anomaly that comes from the Fermi surface.", "Wavevectors q are in the reciprocal axes of the conventional cell.", "The values leave out spin–orbit coupling."], "caution": "Some of these results are doubtful; see the notes after them.", "structure": {"cell": {"a": 6.187, "b": 3.522, "c": 15.468, "beta": 93.44}, "sites": [["Pt", "2e", 0.0078, 0.25, 0.2816], ["Pt", "2e", 0.1978, 0.25, 0.9987], ["Pt", "2e", 0.2805, 0.25, 0.8218], ["Pt", "2e", 0.3409, 0.25, 0.1737], ["Pt", "2e", 0.5285, 0.25, 0.577], ["Pt", "2e", 0.8517, 0.25, 0.4479], ["Si", "2e", 0.2221, 0.25, 0.4265], ["Si", "2e", 0.2314, 0.25, 0.6649], ["Si", "2e", 0.5648, 0.25, 0.9356], ["Si", "2e", 0.6845, 0.25, 0.7206], ["Si", "2e", 0.9458, 0.25, 0.1198]], "relaxed_in": "r²SCAN", "starting_structure": "a calculated one from the Materials Project"}, "values": {"conductivity_W_per_m_K": 1.1, "conductivity_by_axis_W_per_m_K": {"a": 1.1, "b": 1.2, "c": 1.1}, "principal_conductivities_W_per_m_K": [1.0, 1.2, 1.2], "isotopically_pure_conductivity_W_per_m_K": 1.1, "conductivity_in_100_nm_grains_W_per_m_K": 0.97, "conductivity_by_axis_within_one_100_nm_grain_W_per_m_K": {"a": 0.98, "b": 1.0, "c": 0.95}, "frequency_below_which_heat_is_carried_in_100_nm_grains_cm-1": {"50%": 44, "90%": 116}, "percent_of_heat_by_the_lowest_three_branches_in_100_nm_grains": 52, "lattice_thermal_diffusivity_mm2_per_s": 0.43, "isochoric_heat_capacity_MJ_per_m3_K": 2.64, "heat_carriers": {"median_free_path_nm": 14, "median_speed_km_per_s": 2.1, "median_lifetime_ps": 6.0, "percent_of_heat_capacity_that_carries_half_the_heat": 0.35}, "frequency_below_which_heat_is_carried_cm-1": {"50%": 37, "90%": 106}, "percent_of_heat_by_frequency_cm-1": {"0 to 20": 15, "20 to 40": 38, "40 to 60": 20, "60 to 80": 8, "80 to 100": 6, "100 to 120": 4, "120 to 140": 2, "140 to 160": 1, "over 160": 5}, "percent_of_heat_by_branch": {"1": 23, "2": 20, "3": 14, "4": 4, "5": 12, "6": 1, "7 to 66": 25}, "modes_that_carry_the_most_heat": [{"branch": 3, "at": "q = (0, 1/13, 0)", "equivalent_wavevectors": 2, "frequency_cm-1": 31, "speed_km_per_s": 4.0, "lifetime_ps": 15, "percent_of_heat": 4.9}, {"branch": 5, "at": "q = (0, 0, 1/3)", "equivalent_wavevectors": 2, "frequency_cm-1": 37, "speed_km_per_s": 4.5, "lifetime_ps": 10, "percent_of_heat": 4.3}, {"branch": 3, "at": "q = (1/7, 0, 0)", "equivalent_wavevectors": 2, "frequency_cm-1": 35, "speed_km_per_s": 4.3, "lifetime_ps": 9.9, "percent_of_heat": 4.0}, {"branch": 1, "at": "q = (0, 1/13, 1/3)", "equivalent_wavevectors": 4, "frequency_cm-1": 24, "speed_km_per_s": 2.3, "lifetime_ps": 19, "percent_of_heat": 3.6}, {"branch": 5, "at": "q = (0, 1/13, 1/3)", "equivalent_wavevectors": 4, "frequency_cm-1": 46, "speed_km_per_s": 3.7, "lifetime_ps": 7.2, "percent_of_heat": 3.5}, {"branch": 1, "at": "q = (1/7, 0, 0)", "equivalent_wavevectors": 2, "frequency_cm-1": 19, "speed_km_per_s": 2.4, "lifetime_ps": 20, "percent_of_heat": 2.5}, {"branch": 2, "at": "q = (0, 1/13, 0)", "equivalent_wavevectors": 2, "frequency_cm-1": 20, "speed_km_per_s": 2.6, "lifetime_ps": 16, "percent_of_heat": 2.3}, {"branch": 2, "at": "q = (0, 0, 1/3)", "equivalent_wavevectors": 2, "frequency_cm-1": 17, "speed_km_per_s": 2.3, "lifetime_ps": 19, "percent_of_heat": 2.3}], "heat_capacity_weighted_anharmonic_linewidth_percent_of_frequency": 7.6, "cubic_forces_at_classical_thermal_displacements_percent_of_harmonic": 25, "four_phonon_percent_of_heat_carrying_phonons_scattering": 16, "tunnelling_percent_of_conductivity": 28}, "ground_state": {"method": "r²SCAN", "program": "dft", "energy_above_hull_meV_per_atom": 0, "magnetic_order": "none"}, "notes_on_the_results": {"notes": ["The direction of the lowest principal value lies 39° from the normal to a and b.", "The conductivity would be 15% higher without four-phonon scattering, and unchanged in the relaxation-time approximation.", "Our own correction for the longest sound waves, which phono3py's mesh samples poorly, gives 14% of the conductivity.", "Tunnelling isn't calculated again for the mean values without four-phonon scattering, with one isotope of each element and in grains, but is held at 0.32 W/(m K).", "By the fitted force constants, the lowest optical mode at Γ is 44 cm⁻¹, moving the atoms mostly along b, with 94% of its kinetic energy on Pt (66% on Pt2 and 15% on Pt6); and the lowest mode of the waves that double the cell, at q = (0, 0, 1/2), is 24 cm⁻¹, moving the atoms mostly along b, with 91% of its kinetic energy on Pt (26% on Pt6 and 24% on Pt5). Under 40 cm⁻¹ the fit can be off by tens of cm⁻¹, and can hide a weak instability.", "At 600 K its phonons are strongly damped. Heat then also shifts their frequencies, which is left out, and can change the value by a third or more.", "A separate calculation of its harmonic spectrum, by frozen waves, found no imaginary mode at its own wavevectors."]}, "run_times": {"this_property": ["Drawing of randomly displaced supercells: 2 s on 4 vCPUs (AMD EPYC).", "r²SCAN single point, 74 runs: from 41 s (66 atoms, 28 k-points) to 2.3 min (110 atoms, 36 k-points) on 16 vCPUs (AMD EPYC), summing to 90 min.", "phono3py and FourPhonon, phonon Boltzmann transport with three-phonon scattering and randomly sampled four-phonon processes, after a fit of force constants to given forces (22 atoms, 273 three-phonon q-points): 4.9 min on 16 vCPUs (AMD EPYC).", "Together these used 25 vCPU-hours."]}}